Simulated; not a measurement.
{"formula": "C12H16NiS8", "space_group": "P1", "property": "effective masses", "method": {"name": "r²SCAN+rVV10 without spin–orbit coupling or phonons, as the bare bands' conductivity masses, averaged over each edge's carriers at 300 K", "program": "The DFT code and BoltzTraP2 26.3.1", "known_error": "We have no test on crystals of molecules, whose masses depend strongly on the functional, and whose real carriers often hop as small polarons."}, "notes": ["A carrier's mass is the harmonic mean over directions.", "The distance to the next band is the least at one k-point, among the states within 0.1 eV of the edge.", "Coordinates of k are in the reciprocal axes of the conventional cell."], "caution": "The crystal's structure or ground state is in some doubt; see the notes after the results.", "values": {"electron_mass_mₑ": 0.98, "electron_masses_by_direction_mₑ": {"at 7° from the normal to the ab plane": 0.37, "at 23° from [1−10]": 4.1, "at 13° from a": 6.8}, "electron_density_of_states_mass_mₑ": 2.4, "effective_density_of_conduction_states_at_300_K_per_cm3": 9.1e+19, "conduction_bottom_at": "zone-boundary point k = (0.5, 0.5, 0)", "distance_to_the_next_conduction_band_eV": 1.07, "hole_mass_mₑ": 0.56, "hole_masses_by_direction_mₑ": {"at 15° from the normal to the ab plane": 0.22, "at 14° from a": 1.6, "at 19° from b": 4.5}, "hole_density_of_states_mass_mₑ": 1.1, "effective_density_of_valence_states_at_300_K_per_cm3": 2.7e+19, "valence_top_at": "zone-boundary point k = (0.5, 0.5, 0)", "distance_to_the_next_valence_band_eV": 0.68}, "structure": {"cell": {"a": 6.851, "b": 7.604, "c": 9.095, "alpha": 71.08, "beta": 75.83, "gamma": 76.81}, "sites": [["Ni", "1a", 0.0018, 0.0001, 0.0004], ["C", "1a", 0.0709, 0.1765, 0.6413], ["C", "1a", 0.1709, 0.4519, 0.1654], ["C", "1a", 0.2159, 0.3892, 0.3325], ["C", "1a", 0.2626, 0.1571, 0.6765], ["C", "1a", 0.4196, 0.2602, 0.348], ["C", "1a", 0.4348, 0.5643, 0.7592], ["C", "1a", 0.5971, 0.3444, 0.2293], ["C", "1a", 0.6266, 0.6086, 0.6367], ["C", "1a", 0.7476, 0.8234, 0.3218], ["C", "1a", 0.7485, 0.718, 0.6848], ["C", "1a", 0.8123, 0.612, 0.844], ["C", "1a", 0.9283, 0.8337, 0.3607], ["H", "1a", 0.014, 0.5252, 0.1639], ["H", "1a", 0.1929, 0.3321, 0.1183], ["H", "1a", 0.2111, 0.512, 0.3717], ["H", "1a", 0.2705, 0.5514, 0.0881], ["H", "1a", 0.3488, 0.6902, 0.7923], ["H", "1a", 0.336, 0.5083, 0.7139], ["H", "1a", 0.4121, 0.124, 0.3349], ["H", "1a", 0.4775, 0.4565, 0.8642], ["H", "1a", 0.5842, 0.3498, 0.1108], ["H", "1a", 0.5985, 0.4862, 0.2334], ["H", "1a", 0.66, 0.8564, 0.6883], ["H", "1a", 0.7426, 0.2563, 0.2523], ["H", "1a", 0.6807, 0.6191, 0.9388], ["H", "1a", 0.722, 0.4784, 0.6182], ["H", "1a", 0.926, 0.6775, 0.8639], ["H", "1a", 0.8752, 0.4645, 0.8507], ["S", "1a", 0.0054, 0.2687, 0.4557], ["S", "1a", 0.1183, 0.9244, 0.212], ["S", "1a", 0.2918, 0.067, 0.8706], ["S", "1a", 0.4823, 0.2168, 0.5422], ["S", "1a", 0.5361, 0.7387, 0.4521], ["S", "1a", 0.7217, 0.9066, 0.127], ["S", "1a", 0.8758, 0.1002, 0.7918], ["S", "1a", 0.9882, 0.7589, 0.5479]], "relaxed_in": "r²SCAN+rVV10", "starting_structure": "a measured one from the Crystallography Open Database"}, "ground_state": {"method": "r²SCAN+rVV10", "program": "dft", "energy_above_hull_meV_per_atom": 115, "magnetic_order": "none"}, "notes_on_the_results": {"notes": ["The remaining notes are on the crystal's structure and ground state.", "Its volume ends 6% smaller than in the measured structure from which it began. The calculation leaves out thermal and zero-point expansion.", "In r²SCAN+rVV10, a gap as narrow as this crystal's is often half the real one, or less."]}, "run_times": {"this_property": ["r²SCAN+rVV10 single point with band energies, 5 runs (37 atoms, 60 k-points): from 24 s (bands at 74 k-points) to 55 s (bands at 320 k-points) on 16 vCPUs (AMD EPYC), summing to 3.3 min.", "BoltzTraP2, band interpolation and Boltzmann transport (37 atoms, 2 bands, 587 irreducible k-points): 5 s on 4 vCPUs (AMD EPYC).", "Together these used 53 vCPU-minutes."]}}